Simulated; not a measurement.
{"step": "Co(Me-amd)2* → Co(CH3NC(CH2)NCH3)(Me-amd)* + H*", "covered_by": "Me-amd*, 3 in the cell, or 2.0 a nm²", "abbreviations": {"Me-amd": "N,N'-dimethylacetamidinate, C4H9N2"}, "face": "CoSi₂(111)", "about": "Part of a network of reactions for the thermal atomic layer deposition of CoSi2 on itself. The slab was cut from the crystal at rev-vdW-DF2's lattice (a = 5.349 Å), and is 10.7 Å thick, with its lowest 50% of atoms held and Si outermost. In rev-vdW-DF2 it had the lowest surface energy of 18 endings of 9 low-index faces that aren't polar, each in its smallest cell, at chemical potentials midway between those of the film's equilibria with its two neighbouring solids. In rev-vdW-DF2's tests of this slab with Cl, CO and an adatom, a finer k-mesh than the energies' moved an energy of adsorption by up to 0.02 eV (1.6%), a wider cell (where the site was the same) by 0.01 eV (1.2%), and more held layers by 0.09 eV (7.5%), where the percentages are of those energies' mean size.", "method": "Plane-wave PAW DFT in our DFT code. rev-vdW-DF2 made the structures and vibrations, from starts that learned potentials proposed, and r²SCAN+rVV10, optB88-vdW and RPBE are single points on those structures. optB88-vdW is close kin to rev-vdW-DF2, so their agreement shows little. RPBE has no dispersion, so it binds large fragments too weakly, to the slab and to each other. A star marks what is adsorbed. Energies are electronic, with no zero-point energy unless they say so. PET-MAD ran with D3 dispersion. The slab is Co48Si96, with its lowest 72 atoms held, in a cell of 1.49 nm² by 30 Å, with a dipole correction. Its k-mesh is 2×2 shifted for structures and 3×3 shifted for energies, which are extrapolated from a Gaussian smearing of 0.2 eV. Each energy had a search for lower electronic states. rev-vdW-DF2's also tested for a magnet, and the other methods have spin only where it found one. In a bond or a structure the slab's atoms are marked (s) and the layer's (l), and z is from the slab's highest atom under the layer alone. Atoms count as bonded within 1.22 times the sum of their covalent radii plus 0.1 Å, and hollows of different stacking aren't told apart. Wavenumbers are with the slab held still, so by the reduced mass the stretch of a bond to one of its atoms is too low, by up to about half where that atom is much the lighter. The layer is held still too, so the stretch of a heavy atom's bond to one of its light atoms can be several times too low. The layer's copies are spectators, and whatever the equation names is added to them. Every structure has that same count, which stay whole on the slab but are arranged anew, and its energy is taken against the layer alone, as its own search arranged it, which needn't be the lowest way. What is added can squeeze the spectators into the rest of a small cell, which can cost more than on a wide face at this coverage. Only a metal atom that is added, bare or in a complex, may bond to spectators, and not if one of its ligands is their like. Any other bond to one counts as another species, and so as another step. Whether such a layer would form, or last at a process's temperature, isn't tested here. Each reactant and product is at its lowest found, in a cell of its own with the whole layer. But Co(Me-amd)2* was sought by landing the free molecule, so a lower form may lie behind a barrier. A path may pass through such a form, and the values still count from the given one.", "the_layer_alone_in_rev-vdW-DF2": {"copies_by_their_bonds": {"N to 1 Co; N to 1 Si": 2, "N to 1 Co and 1 Si; N to 1 Si": 1}}, "search": "The learned potential PET-MAD began 18 scans and 40 guesses with the bonds half made, tried tops in 112 further arrangements of the spectators, and refined the lowest. A further search put DFT's top on the clean face among the spectators. DFT tried only the lowest few paths, and a lower one may exist. Moves between sites, of the spectators too, are taken to be faster than the step.", "known_errors": ["Against 15 barriers of small molecules on Ru, Rh, Ir and NiAl, derived from measurements (three are those of functionals that match molecular beams, one of them RPBE), the mean absolute error was 0.41 eV (46% of the mean size) in rev-vdW-DF2, 0.50 (55%) in r²SCAN+rVV10, 0.35 (39%) in optB88-vdW and 0.16 (18%) in RPBE. On average rev-vdW-DF2 put the 7 from the gas 0.56 eV (77%) too low, the 5 splittings on the surface 0.29 eV (31%) too low and the 3 recombinations 0.28 eV (22%) too high. In rev-vdW-DF2, 29 differences between them of over 0.2 eV (0.87 on average) were 58% off, and 86% had the right sign. So rev-vdW-DF2 missed our pass mark (0.2 eV and 25%, with differences under 50% off and 85% right in sign). RPBE met it. Trends between faces are barely tested. No measured case had a halogen, a precursor or a large ligand, or was on Mo or a silicide.", "In all 26 whole reactions that were checked against tabulated enthalpies (of metal halides, carbonyls and RuO₄), all four methods put the way from the gaseous precursor to the film too far uphill, by a mean 1.6 to 1.9 eV a molecule (47% to 57% of the mean size). Their spread doesn't show this error, and how it's shared among the steps is unknown.", "That check is of clean faces. Among spectators only two values were checked, water's binding among O on Ru and CO's barrier to burning among O on Rh (with 0.44 of a layer, against the measured 0.5), and the mean absolute error was 0.18 eV (20% of the mean size) in rev-vdW-DF2, 0.33 (37%) in r²SCAN+rVV10, 0.18 (21%) in optB88-vdW and 0.27 (30%) in RPBE. These are too few for a pass.", "A lower arrangement may exist. A fragment that is no step's reactant has seldom had such a start.", "Of 161 random states and tops on covered faces, a search twice as long from another seed found one lower by over 0.1 eV for 29 (18%), by 1.12 eV at most, and only a higher one for 25. It found one for 1 of the 2 that had none.", "In 14 random cases with no spin in the narrower cells, VASP's r²SCAN+rVV10 gave the saddles' heights over their two ends within 0.008 eV of this program's on average (1.0% of their mean size), and 0.04 eV at worst."], "outcome": "The top is a saddle that was converged on DFT's forces, with a negative curvature along its mode. DFT relaxations from its two sides gave the structures before and after it. Those could stop at 0.05 eV/Å, so either may be a shelf and no true minimum.", "top_above_the_reactants_eV": {"covered": {"rev-vdW-DF2": 0.61, "r²SCAN+rVV10": 0.5, "optB88-vdW": 0.74, "RPBE": 1.17, "range": "0.67 eV, 89% of their mean size (0.24 eV without RPBE)"}, "clean": {"rev-vdW-DF2": 0.68, "r²SCAN+rVV10": 0.56, "optB88-vdW": 0.81, "RPBE": 1.05}}, "top_above_the_free_molecule_eV": {"covered": {"rev-vdW-DF2": -1.84, "r²SCAN+rVV10": -1.64, "optB88-vdW": -2.01, "RPBE": 2.08, "range": "4.09 eV, 216% of their mean size (0.37 eV without RPBE)", "signs": "differ, but only by RPBE's"}, "clean": {"rev-vdW-DF2": -3.42, "r²SCAN+rVV10": -3.65, "optB88-vdW": -3.28, "RPBE": -0.73}}, "rise_of_the_top_from_the_clean_face_eV": {"rev-vdW-DF2": 1.58, "r²SCAN+rVV10": 2.01, "optB88-vdW": 1.26, "RPBE": 2.81, "range": "1.55 eV, 81% of their mean size (0.75 eV without RPBE)", "signs": "agree"}, "entrance": "PET-MAD pressed the molecule through the layer onto the slab and lifted it off in several ways, and DFT relaxed only the highest point of the lowest one or two, with the height of its centre held and springs that keep its bonds from stretching far, which can raise it. A point whose layer then moved by over 0.8 Å is passed over, so the easiest way in may be lower. It lay 5.1 Å from the slab, and at -0.16 eV against the free molecule in rev-vdW-DF2. So no clear barrier over the gas was seen, but the potential may hide one further in. The layer moved by up to 0.7 Å in that relaxation, so a point further in may lie higher.", "rates": {"about": "By transition-state theory, at kT/h over the highest in free energy of the top and the two sides, with no tunnelling, diffusion or count of equivalent paths. Where two fragments meet, a constant is per site, and is to be multiplied by both coverages. The adsorbate's atoms vibrate harmonically on a rigid slab, with imaginary modes and those under 50 cm⁻¹ raised to that, which understates the entropy of what is loosely bound. They leave out the layer's own vibrations and the entropy of its arrangements. The products apart have no energy here, so no rise to them is counted.", "°C": [200, 300, 400], "forward": {"rev-vdW-DF2_zero_point_change_to_the_top_eV": -0.22, "rev-vdW-DF2_prefactor_over_the_top_at_300_°C_per_s": "4.0e+12", "log10_rate_constant_per_s": {"rev-vdW-DF2": [8.3, 9.1, 9.7], "r²SCAN+rVV10": [9.5, 10.1, 10.6], "optB88-vdW": [6.9, 8.0, 8.7], "RPBE": [2.3, 4.2, 5.5], "range": [7.2, 5.9, 5.1], "range_without_RPBE": [2.6, 2.1, 1.9]}}, "from_the_gas": {"about": "Of an ideal gas that is trapped at every collision, and then either leaves or takes this step, on 15 sites a nm². It assumes a free way to where the path begins, which may be a ready hole in the layer, so the real chance may be orders of magnitude lower.", "collisions_per_site_and_s_at_10_Pa": [5300.0, 4800.0, 4500.0], "log10_chance_per_collision_if_the_way_in_is_free": {"rev-vdW-DF2": [0.0, 0.0, 0.0], "r²SCAN+rVV10": [0.0, 0.0, -0.2], "optB88-vdW": [0.0, 0.0, 0.0], "RPBE": [-34.1, -30.3, -27.6], "range": [34.1, 30.3, 27.6], "range_without_RPBE": [0.0, 0.0, 0.2]}}}, "in_rev-vdW-DF2": {"apart": {"Co(Me-amd)2*": "Co to 2 Co and 4 Si; N to 1 Si (×2)"}, "along_the_path": {"before": {"eV_against_the_top_on_the_structures_mesh": -0.48, "parting_C8–H11_Å": 1.1, "bonded": "Co to 2 Co and 4 Si; N to 1 Co and 1 Si; N to 1 Si"}, "top": {"eV_against_the_top_on_the_structures_mesh": 0.0, "parting_C8–H11_Å": 1.4, "bonded": "Co to 3 Co and 4 Si; N to 1 Co and 1 Si; H to 1 Si; N to 1 Si (×2)"}, "after": {"eV_against_the_top_on_the_structures_mesh": -0.65, "parting_C8–H11_Å": 2.71, "bonded": "Co to 3 Co and 4 Si; N to 1 Co and 1 Si; H to 1 Si; N to 1 Si (×2)"}}, "at_the_top": {"bonds_to_the_slab_Å": {"Co1–Si(s)": [2.26, 2.35, 2.36, 2.45], "Co1–Co(s)": [2.54, 2.54, 2.75], "N6–Si(s)": [1.84], "N6–Co(s)": [2.15], "H11–Si(s)": [1.77], "N12–Si(s)": [1.91], "N27–Si(s)": [1.88]}, "own_bonds_Å": {"C2–N6": 1.47, "N6–C7": 1.42, "C7–C8": 1.4, "C8–H11": 1.4, "Co1–N12": 2.16, "C7–N12": 1.4, "N12–C13": 1.46, "Co1–N21": 2.0, "C17–N21": 1.46, "N21–C22": 1.32, "C22–C23": 1.51, "C22–N27": 1.35, "N27–C28": 1.45}, "bader_charge_e": -2.05, "bader_charges_e": {"Co1": 0.12, "C2": 0.29, "N6": -1.33, "C7": 0.67, "C8": -0.05, "N12": -1.29, "C13": 0.33, "C17": 0.33, "N21": -1.1, "C22": 1.03, "C23": 0.01, "N27": -1.38, "C28": 0.35}, "work_function_eV": {"the_layer_alone": 2.73, "with_it": 2.27}, "wavenumbers_cm-1": "982i 78 101 120 131 144 152 168 177 183 195 205 214 222 236 248 253 259 263 281 290 300 315 327 358 369 383 401 418 473 521 543 547 586 628 630 794 808 913 919 964 1000 1020 1035 1057 1076 1083 1088 1091 1098 1108 1140 1145 1155 1176 1213 1256 1340 1343 1365 1369 1380 1388 1405 1415 1418 1421 1424 1426 1434 1441 1449 1453 1457 1495 1548 2872 2880 2897 2910 2935 2938 2941 2972 2978 2980 2981 3016 3028 3045 3059 3060 3123", "to_the_nearest_spectators_Å": ["H4–H(l) 1.90", "H14–H(l) 2.11", "H10–H(l) 2.23"], "structure_Å": "Co1 0.00 0.00 0.79; C2 2.44 -2.17 2.12; H3 2.14 -1.15 2.37; H4 2.48 -2.77 3.04; H5 3.44 -2.14 1.64; N6 1.46 -2.78 1.20; C7 0.23 -2.91 1.89; C8 -0.12 -4.13 2.46; H9 0.73 -4.78 2.68; H10 -0.92 -4.16 3.21; H11 -0.72 -4.91 1.47; N12 -0.65 -1.82 1.75; C13 -1.61 -1.65 2.84; H14 -2.19 -2.57 3.01; H15 -2.30 -0.85 2.55; H16 -1.09 -1.37 3.77; C17 1.51 1.00 3.26; H18 1.65 0.12 3.93; H19 1.59 1.91 3.87; H20 2.33 1.01 2.53; N21 0.24 0.93 2.54; C22 -0.84 1.44 3.10; C23 -0.97 1.71 4.58; H24 -1.78 1.09 5.00; H25 -0.05 1.48 5.13; H26 -1.24 2.77 4.77; N27 -1.88 1.72 2.30; C28 -3.22 1.75 2.85; H29 -3.36 2.55 3.59; H30 -3.94 1.88 2.03; H31 -3.48 0.79 3.34; Si(s) -0.16 -0.02 -1.56; Co(s) -2.31 -0.02 -0.72; Co(s) 0.96 -1.84 -0.67; Co(s) 0.78 1.92 -0.67; Si(s) -1.31 -1.90 -0.03; Si(s) 2.09 0.08 -0.07; Si(s) -1.53 1.76 0.45; Si(s) 2.04 -3.85 -0.18; Si(s) -1.17 -5.59 -0.10; H(l) 4.09 -3.79 3.12; H(l) -4.22 -2.48 3.57; H(l) -1.97 -6.12 3.23"}}, "notes": ["Each method takes the free molecule at its own lowest spin, with 1 unpaired electron in rev-vdW-DF2, but 3 in r²SCAN+rVV10. On the surface they all began from rev-vdW-DF2's spin, so one that favours another may bind it too weakly, by up to several tenths of an eV.", "In RPBE the reactant lies above the free molecule at this structure, so barriers and rates from that state mean little there."], "run_times": ["a search for a fragment's layers with the learned potential PET-MAD (249 atoms): 7,604 s on 16 vCPUs (AMD EPYC).", "anneals by molecular dynamics, and relaxations with a learned potential, and not DFT (189 atoms): 117 s on one shared H100.", "relaxations with a learned potential, and not DFT (189 atoms): 3 s on one shared H100.", "rev-vdW-DF2 relaxation of a slab in our DFT code, 5 runs (189 atoms): 240 to 706 s each on 16 vCPUs (AMD EPYC, Intel Xeon).", "rev-vdW-DF2 single point on a slab in our DFT code, with a search for lower electronic states, 2 runs (189 atoms): 58 to 944 s each on 16 vCPUs (AMD EPYC).", "a search for a fragment's poses with the learned potential PET-MAD (175 atoms): 1,896 s on 16 vCPUs (AMD EPYC).", "a search for a step's saddles with the learned potential PET-MAD, 3 runs (175 to 220 atoms): 2,000 to 7,653 s each on 16 vCPUs (AMD EPYC).", "a search for a fragment's poses among spectators with the learned potential PET-MAD (220 atoms): 3,729 s on 16 vCPUs (Intel Xeon).", "rev-vdW-DF2 search for a saddle and its ends in our DFT code, with the learned potential PET-MAD choosing the steps, 3 runs (220 atoms): 1,260 to 2,205 s each on 16 vCPUs (AMD EPYC, Intel Xeon).", "r²SCAN+rVV10 single point on a slab in our DFT code, with a search for lower electronic states (189 atoms): 527 s on 16 vCPUs (AMD EPYC).", "optB88-vdW single point on a slab in our DFT code, with a search for lower electronic states (189 atoms): 171 s on 16 vCPUs (AMD EPYC).", "RPBE single point on a slab in our DFT code, with a search for lower electronic states (189 atoms): 109 s on 16 vCPUs (AMD EPYC).", "rev-vdW-DF2 single point on a slab in our DFT code, with a search for lower electronic states (220 atoms): 347 s on 32 vCPUs (AMD EPYC).", "r²SCAN+rVV10 single point on a slab in our DFT code, with a search for lower electronic states (220 atoms): 641 s on 32 vCPUs (Intel Xeon).", "optB88-vdW single point on a slab in our DFT code, with a search for lower electronic states (220 atoms): 76 s on 32 vCPUs (AMD EPYC).", "RPBE single point on a slab in our DFT code, with a search for lower electronic states (220 atoms): 47 s on 32 vCPUs (AMD EPYC).", "rev-vdW-DF2 force constants of an adsorbate by finite differences in our DFT code, 6 runs (220 atoms): 1,089 to 3,397 s each on 16 vCPUs (AMD EPYC, Intel Xeon)."]}